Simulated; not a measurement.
{"formula": "UOBr3", "space_group": "P4_2/mnm", "property": "lattice thermal conductivity", "of": {"temperature_K": 300}, "method": {"name": "the phonons' Boltzmann equation with three-phonon, four-phonon and isotope scattering but none by spins, and wave-like tunnelling between branches, on forces from r²SCAN+rVV10", "program": "The DFT code, phono3py 4.13 and FourPhonon 1.3, with our own scripts for the force constants", "known_error": "In our test of r²SCAN+rVV10 near 300 K on 14 crystals of layers or chains, and none of molecules, it was typically a factor of 1.4 from the measured value, and mostly too high. None of those was a metal or a magnet, or held hydrogen."}, "notes": ["The crystal is taken as perfectly ordered, and any mixing of its elements on one kind of site, as in a solid solution, would usually lower the conductivity, and greatly if their masses differ widely.", "The conductivity is a mean over directions, for the perfect lattice as it is at 0 K, whether or not that survives to this temperature.", "The force constants were fitted to the forces in 32 randomly displaced supercells, with Born charges found by perturbation theory with PBEsol+U, on the crystal as relaxed in that, with a U of 4 eV on uranium.", "The strongest bonds set the cubic forces' share, which says little of a loosely held atom.", "The carriers' medians are weighted by the heat that each mode carries, and that of the free path needn't be the product of the other two. These medians follow whichever modes still carry the heat, so more scattering can raise them.", "Branches are counted from the lowest at each wavevector.", "The phonons' mesh has 325 wavevectors, and a listed mode's share of the heat is that of all its equivalent wavevectors together. The modes nearest Γ also stand for the longer waves that the mesh misses, so their shares, and those of the lowest frequencies, depend on the mesh. The four-phonon rates are sampled at random, so the lifetime and share of a mode that is scattered mostly that way can be far off.", "Tunnelling between branches is in the conductivity, and is left out of the shares of the heat and of the medians.", "An element's sites are numbered in the order in which the structure lists them.", "The heat capacity and the diffusivity too are the vibrations' alone.", "Wavevectors q are in the reciprocal axes of the conventional cell.", "The vibrations are calculated without spin–orbit coupling, which can shift them with such heavy atoms.", "The remaining notes are on the crystal's structure and ground state.", "A partly filled 5f shell has several states in r²SCAN, and a calculation can end in one that is up to 0.1 eV per atom above the lowest, with another gap and another ranking of the magnetic orders.", "The ground state's moments on uranium are the spins alone, without the orbital moments that spin–orbit coupling brings. The real moments on uranium, and their order, may be quite different, or they may vanish.", "r²SCAN puts the filled 5f levels of uranium too high and the empty ones too low, so the real gap may be much wider than r²SCAN's, as it was by 1.5 to 2 eV in our tests of three dioxides.", "With spin–orbit coupling a gap in r²SCAN+rVV10 is usually too narrow, so it needn't be nearer the real one than the gap without.", "r²SCAN+rVV10 can choose the wrong magnetic order, or give one to a crystal that really has none."], "caution": "Some of these results are doubtful; see the notes after them.", "values": {"conductivity_W_per_m_K": 1.9, "conductivity_by_axis_W_per_m_K": {"a": null, "b": null, "c": 5.0}, "isotopically_pure_conductivity_W_per_m_K": 1.9, "conductivity_in_100_nm_grains_W_per_m_K": 1.7, "frequency_below_which_heat_is_carried_in_100_nm_grains_cm-1": {"50%": 120, "90%": 543}, "percent_of_heat_by_the_lowest_three_branches_in_100_nm_grains": 7, "lattice_thermal_diffusivity_mm2_per_s": 1.4, "isochoric_heat_capacity_MJ_per_m3_K": 1.31, "heat_carriers": {"median_free_path_nm": 10, "median_speed_km_per_s": 4.3, "median_lifetime_ps": 1.9, "percent_of_heat_capacity_that_carries_half_the_heat": 2.6}, "frequency_below_which_heat_is_carried_cm-1": {"50%": 119, "90%": 542}, "percent_of_heat_by_frequency_cm-1": {"0 to 100": 38, "100 to 200": 31, "200 to 300": 6, "300 to 400": 0, "400 to 500": 8, "500 to 600": 15, "over 600": 2}, "percent_of_heat_by_branch": {"1": 4, "2": 3, "3": 2, "4": 1, "5": 1, "6": 0, "7 to 60": 90}, "modes_that_carry_the_most_heat": [{"branch": 7, "at": "q = (1/5, 0, 1/13)", "equivalent_wavevectors": 8, "frequency_cm-1": 35, "speed_km_per_s": 3.8, "lifetime_ps": 12, "percent_of_heat": 2.9}, {"branch": 7, "at": "q = (2/5, 1/5, 1/13)", "equivalent_wavevectors": 16, "frequency_cm-1": 38, "speed_km_per_s": 3.5, "lifetime_ps": 7.4, "percent_of_heat": 2.3}, {"branch": 7, "at": "q = (1/5, 1/5, 1/13)", "equivalent_wavevectors": 8, "frequency_cm-1": 36, "speed_km_per_s": 3.7, "lifetime_ps": 10, "percent_of_heat": 2.1}, {"branch": 60, "at": "q = (2/5, 1/5, 1/13)", "equivalent_wavevectors": 16, "frequency_cm-1": 491, "speed_km_per_s": 18, "lifetime_ps": 0.39, "percent_of_heat": 2.0}, {"branch": 32, "at": "q = (2/5, 1/5, 2/13)", "equivalent_wavevectors": 16, "frequency_cm-1": 120, "speed_km_per_s": 6.3, "lifetime_ps": 2.1, "percent_of_heat": 1.9}, {"branch": 60, "at": "q = (1/5, 0, 1/13)", "equivalent_wavevectors": 8, "frequency_cm-1": 588, "speed_km_per_s": 29, "lifetime_ps": 0.39, "percent_of_heat": 1.9}, {"branch": 30, "at": "q = (2/5, 1/5, 2/13)", "equivalent_wavevectors": 16, "frequency_cm-1": 118, "speed_km_per_s": 6.6, "lifetime_ps": 1.8, "percent_of_heat": 1.8}, {"branch": 29, "at": "q = (2/5, 1/5, 2/13)", "equivalent_wavevectors": 16, "frequency_cm-1": 118, "speed_km_per_s": 6.6, "lifetime_ps": 1.8, "percent_of_heat": 1.7}], "heat_capacity_weighted_anharmonic_linewidth_percent_of_frequency": 3.8, "that_linewidth_without_four_phonon_scattering_percent": 1.9, "cubic_forces_at_classical_thermal_displacements_percent_of_harmonic": 19, "four_phonon_percent_of_heat_carrying_phonons_scattering": 16, "tunnelling_percent_of_conductivity": 5}, "structure": {"cell": {"a": 12.056, "c": 4.09}, "sites": [["U", "4f", 0.1275, 0.1275, 0], ["O", "4g", 0.3787, 0.6213, 0], ["Br", "4g", 0.1098, 0.8902, 0], ["Br", "8i", 0.1159, 0.3463, 0]], "relaxed_in": "r²SCAN+rVV10", "starting_structure": "a guess, made by putting other elements into another crystal's structure, and relaxing or resizing it with learned potentials"}, "ground_state": {"method": "r²SCAN+rVV10", "program": "dft", "energy_above_hull_meV_per_atom": 6, "magnetic_order": "antiferromagnetic"}, "notes_on_the_results": {"notes": ["The lowest value by direction isn't settled, since much of it is tunnelling between modes, which this method overestimates across weakly bound layers or chains. So only the highest counts as a value.", "The forces are those of the antiferromagnetic state that was calculated, at 0 K. Its spins then have less symmetry than the crystal, so the fit averages the force constants over their domains, and misses the harmonic forces by 2.1%. Heat that the spins carry is left out, and so is their scattering of phonons. That scattering would lower the lattice's part, above all where the spins are disordered. In our test at 300 K, MnF₂, MnO and MnTe, and NiO and Fe₂O₃ with a U, came out at 0.7 to 1.4 times their measured conductivities, but Cr₂O₃ at 3.4 times.", "The conductivity would be 40% higher without four-phonon scattering, and 15% lower in the relaxation-time approximation. The rise without four-phonon scattering is more than those collisions' share suggests, partly since it rests on modes with little other scattering, which are sampled coarsely.", "Our own correction for the longest sound waves, which phono3py's mesh samples poorly, gives 4% of the conductivity.", "The grains' walls are taken to scatter every phonon. The conductivity in grains includes 0.10 W/(m K) of tunnelling, which was calculated again with the walls' scattering added to the modes' widths.", "Tunnelling isn't calculated again for the mean values without four-phonon scattering and with one isotope of each element, but is held at 0.10 W/(m K).", "By the fitted force constants, the lowest optical mode at Γ is 11 cm⁻¹, moving the atoms mostly perpendicular to c, with 51% of its kinetic energy on Br (40% on Br2 and 11% on Br1) and 46% on U; and the lowest mode of the waves that double the cell, at X, is 14 cm⁻¹, moving the atoms mostly perpendicular to c, with 49% of its kinetic energy on Br (33% on Br2 and 15% on Br1) and 48% on U. Under 40 cm⁻¹ the fit can be off by tens of cm⁻¹, and can hide a weak instability. A mode can be low because its atoms are heavy, so these shares needn't show which atom is held most loosely.", "A separate calculation of its harmonic spectrum, by frozen waves, found no imaginary mode at its own wavevectors.", "The remaining notes are on the crystal's structure and ground state.", "The crystal's relaxation moved far from the starting structure.", "The crystal lies 6 meV per atom above another structure of this formula, one built by analogy with a form of PaOBr₃, in space group C2/m.", "The ground state's band edges weren't searched for again with spin–orbit coupling, so its gap with that may be too wide."]}, "run_times": {"this_property": ["Drawing of randomly displaced supercells: 2 s on 4 vCPUs (AMD EPYC).", "r²SCAN+rVV10 single point, 34 runs (spin-polarised): from 44 s (120 atoms, 2 k-points) to 8.0 min (200 atoms, 2 k-points) on 16 vCPUs, summing to 87 min.", "r²SCAN+rVV10 single point, 2 runs (200 atoms, 2×2×2 k-mesh, spin-polarised): 11 to 15 min each on 32 vCPUs (Intel Xeon).", "PBEsol+U single point, 2 runs (40 atoms, 8 k-points, spin-polarised): 2.2 to 3.6 min each on 4 vCPUs (Intel Xeon).", "PBEsol+U search for the lowest filling of the orbitals (40 atoms, 2 k-points, spin-polarised, light settings): 4.8 min on 4 vCPUs (Intel Xeon).", "PBEsol+U relaxation, 2 runs (40 atoms, spin-polarised): 2.4 min (8 k-points, 10 steps) and 2.5 min (45 k-points, 2 steps) on 16 vCPUs (AMD EPYC).", "PBEsol+U single point with band energies, 2 runs (40 atoms, 45 k-points, spin-polarised): 2.6 min (bands at 12 k-points) and 4.2 min (bands at 30 k-points) on 16 vCPUs (AMD EPYC).", "PBEsol+U DFPT permittivity and Born charges with their ground state (40 atoms, 16 k-points, 16-point k-mesh for the field's response in a reduced basis, spin-polarised): 14 min on 32 vCPUs (Intel Xeon).", "phono3py and FourPhonon, phonon Boltzmann transport with three-phonon scattering and randomly sampled four-phonon processes, after a fit of force constants to given forces (20 atoms, 325 three-phonon q-points): 4.7 min on 16 vCPUs (AMD EPYC).", "Together these used 50 vCPU-hours."]}}